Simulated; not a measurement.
{"formula": "Sr2Ag4Sb3As", "space_group": "P-4m2", "property": "plasma frequency and Fermi velocity", "method": {"name": "r²SCAN+rVV10", "program": "The DFT code and BoltzTraP2 26.3.1", "known_error": "In our tests on 28 metals, its plasma frequencies missed the measured ones by 13% in the median and were mostly too high, most of all in the magnets Fe and FeSn, at 1.7 and 2.6 times the measured."}, "notes": ["BoltzTraP2 interpolated the bands from 216 irreducible k-points. The sums over the Fermi surface are at 300 K, without spin–orbit coupling. The plasma frequency is Drude's, unscreened. All electrons are taken to have one mean free path λ, which isn't calculated. Correlations that make electrons heavier are left out."], "values": {"plasma_frequency_eV": 3.96, "rms_fermi_velocity_1e5_m_per_s": 7.18, "resistivity_times_mean_free_path_1e-16_ohm_m2": 24.5, "lowest_plasma_frequency_eV": 1.64, "highest_plasma_frequency_eV": 4.71, "resistivity_times_mean_free_path_along_best_axis_1e-16_ohm_m2": 17.7, "resistivity_times_mean_free_path_along_worst_axis_1e-16_ohm_m2": 110}, "structure": {"cell": {"a": 4.596, "c": 11.722}, "sites": [["Sr", "2g", 0, 0.5, 0.2507], ["Ag", "1a", 0, 0, 0], ["Ag", "1b", 0.5, 0.5, 0], ["Ag", "2g", 0, 0.5, 0.6321], ["Sb", "1c", 0.5, 0.5, 0.5], ["Sb", "2g", 0, 0.5, 0.8603], ["As", "1d", 0, 0, 0.5]], "relaxed_in": "r²SCAN+rVV10", "starting_structure": "a calculated one from the Alexandria database"}, "ground_state": {"method": "r²SCAN+rVV10", "program": "dft", "energy_above_hull_meV_per_atom": 54, "magnetic_order": "none"}, "notes_on_the_results": {"notes": ["The plasma frequency is 4.71 eV in the ab plane and 1.64 along c, with a root mean square of 3.96. On their own k-mesh, these sums have 0.29 states per eV and atom at the Fermi level.", "The resistivity times λ is 17.7 × 10⁻¹⁶ Ω m² in the ab plane and 110 along c, with a harmonic mean of 24.5."]}, "run_times": {"this_property": ["r²SCAN+rVV10 single point with band energies, 5 runs (10 atoms, 196 k-points): from 11 s (bands at 40 k-points) to 45 s (bands at 320 k-points) on 16 vCPUs (AMD EPYC), summing to 2.3 min.", "BoltzTraP2, band interpolation and Boltzmann transport, 3 runs (10 atoms, 6 bands): from 4 s (216 irreducible k-points) to 6 s (40 irreducible k-points) on 4 vCPUs (AMD EPYC), summing to 15 s.", "Together these used 38 vCPU-minutes."]}}